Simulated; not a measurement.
{"material": "amorphous Al₆₄Y₃₆ oxide", "family": "silicate glasses and oxynitrides", "design": {"base": "Al", "second": "Y", "second_percent": 36, "third": null, "third_percent": 0, "fourth": null, "fourth_percent": 0, "nitrogen": 0}, "nominal_atomic_percent": {"Al": 25.6, "O": 60.0, "Y": 14.4}, "method": "One cell of this glass, which learned potentials quenched from the melt and DFT then relaxed. One cell's values scatter about the glass's. Springs kept the hot anions from pairing. So fast a quench leaves more disorder than a real glass has, and the composition may really crystallise or unmix. VASP then calculated the cells in r²SCAN+rVV10 at one k-point, without spin. A learned potential proposes how the ions follow a strain or a field, and directions in which it slides are pinned. That can leave one cell's modulus a fifth too high. The moduli are Voigt's averages, an upper bound. Neighbours are counted within 1.32 times the cation's usual distance to its three nearest anions, and their means are over the cations. The mean bond length averages each kind of bond's median. The formation energy is from the elements' crystals and molecules, with no correction. The electrons' responses are plain r²SCAN's. The spectrum is of independent electrons on a finer mesh, with the empty bands raised by HSE06's shift. Tauc's line is fitted where α is 30,000 to 200,000 per cm, and no gap is given where it ends well below the cells' lowest transitions. The index is at 633 nm, from ε∞ in a finite field, with that spectrum's dispersion.", "check_against_measurements": {"summary": "Against measurements on dense films and bulk glasses of oxides and oxynitrides, this method's mean error, and its root-mean-square error in a change, were: density 1% low and 5% (45 cases); Young's modulus 18% low and 21% (29 cases); index 1% high and 3% (34 cases); dielectric constant κ 3% low and 37% (76 cases); Tauc gap 13% low and 23% (31 cases, and 1 with no value). Over amorphous materials of all sorts, they were 1% high and 2% for 50 bond lengths, and 1% high and 13% for 53 coordination numbers. No formation energy or thermal conductivity was compared.", "properties": {"density": {"bar": "met", "least_change_taken_as_resolved": "12%"}, "Young's modulus": {"bar": "missed, with an error in a change of 21% (23% among films), against a bar of 11% and 64% for predicting no change", "least_change_taken_as_resolved": "26%"}, "refractive index": {"bar": "missed, with an error in a change of 4.1% among films, against a bar of 3.5% and 19% for predicting no change", "least_change_taken_as_resolved": "7%"}, "dielectric constant κ": {"bar": "missed, with an error in a change of 37% (45% among films), against a bar of 15% and 90% for predicting no change", "least_change_taken_as_resolved": "45%"}, "Tauc gap": {"bar": "missed, with an error in a change of 23%, against a bar of 9% and 39% for predicting no change", "least_change_taken_as_resolved": "26%"}, "mean bond length": {"bar": "missed, with an error in a change of 2.7% among films, against a bar of 2% and 22% for predicting no change", "least_change_taken_as_resolved": "4%"}, "mean coordination number": {"bar": "missed, with an error in a change of 13% (15% among films), against a bar of 10% and 69% for predicting no change", "least_change_taken_as_resolved": "17%"}}}, "atoms_in_the_cell": {"Al": 26, "O": 60, "Y": 14}, "density_g_per_cm3": 3.894, "youngs_modulus_gpa": 125.572, "mean_coordination": 4.9, "mean_bond_length_angstrom": 2.014, "formation_energy_ev_per_atom": -3.459, "static_dielectric_constant": 11.703, "refractive_index": 1.783, "tauc_gap_ev": 5.764, "bulk_modulus_gpa": 104.351, "shear_modulus_gpa": 48.318, "electronic_dielectric_constant": 3.116, "hse06_gap_between_levels_at_gamma_ev": 5.235, "failures": [], "structure_from_the_learned_potential": {"cubic_cell_side_angstrom": 10.746, "positions_angstrom": {"Al": [[1.65, 6.269, 10.556], [7.118, 3.899, 1.616], [4.062, 0.071, 7.734], [9.247, 2.117, 0.714], [1.867, 8.929, 8.601], [0.926, 0.876, 9.97], [6.281, 7.209, 3.56], [8.014, 4.946, 8.63], [9.241, 8.22, 7.692], [9.423, 9.667, 5.205], [10.684, 3.422, 2.959], [6.555, 2.494, 7.466], [3.405, 8.284, 3.21], [3.564, 10.58, 4.892], [2.362, 4.717, 4.175], [4.177, 5.458, 1.885], [8.337, 9.022, 2.479], [9.699, 5.033, 0.405], [8.367, 6.433, 5.796], [0.39, 3.801, 8.787], [9.442, 3.367, 6.265], [5.551, 10.62, 2.732], [6.262, 9.826, 5.563], [6.904, 6.512, 0.675], [3.862, 3.792, 6.45], [3.26, 2.75, 9.176]], "O": [[4.403, 1.543, 8.608], [5.067, 1.177, 1.711], [5.37, 9.783, 7.092], [5.474, 7.349, 10.7], [5.776, 5.036, 1.175], [10.386, 0.167, 4.451], [9.19, 8.465, 3.94], [10.161, 1.759, 6.803], [10.334, 7.18, 8.498], [5.281, 0.169, 4.501], [1.501, 2.373, 9.139], [8.202, 5.306, 1.277], [4.559, 6.806, 3.015], [0.828, 4.923, 3.231], [3.359, 8.863, 4.835], [4.983, 6.889, 8.081], [6.546, 3.923, 8.6], [1.824, 7.997, 10.151], [10.087, 6.632, 5.546], [4.568, 5.16, 5.591], [7.795, 7.669, 6.91], [3.527, 4.213, 2.916], [4.459, 9.322, 2.254], [5.953, 8.265, 4.863], [3.985, 3.043, 10.725], [8.571, 9.132, 9.077], [2.445, 3.467, 5.452], [5.687, 10.011, 10.179], [0.12, 4.112, 7.097], [2.601, 0.465, 3.633], [7.201, 1.241, 8.471], [9.786, 3.188, 4.488], [7.573, 2.629, 0.5], [7.495, 6.289, 9.683], [0.576, 10.102, 9.102], [2.24, 7.861, 7.316], [1.341, 5.195, 9.233], [9.962, 1.348, 10.076], [3.197, 5.902, 0.519], [7.292, 10.389, 2.773], [9.495, 4.299, 9.502], [5.217, 2.696, 6.328], [2.142, 6.307, 4.964], [0.052, 6.378, 0.656], [10.198, 3.575, 1.231], [7.738, 2.668, 6.07], [7.885, 10.48, 5.57], [7.023, 3.14, 3.167], [9.746, 9.284, 1.492], [1.821, 0.657, 0.694], [2.943, 0.491, 6.401], [1.764, 8.356, 2.599], [8.373, 4.968, 6.859], [9.547, 1.321, 2.212], [3.26, 9.881, 8.964], [7.314, 6.026, 4.419], [10.058, 9.436, 6.781], [7.215, 7.658, 2.08], [1.188, 2.258, 3.078], [3.533, 4.131, 8.126]], "Y": [[6.386, 4.101, 4.977], [10.291, 8.423, 10.389], [6.412, 8.402, 8.794], [0.654, 10.686, 2.494], [5.853, 1.403, 10.351], [9.168, 0.416, 8.131], [0.895, 6.182, 7.018], [8.311, 1.418, 4.003], [3.129, 2.128, 1.938], [4.065, 7.262, 6.15], [1.148, 1.63, 5.347], [0.324, 7.004, 3.59], [3.977, 8.939, 0.155], [4.89, 5.344, 9.51]]}}, "structure_relaxed_by_dft": {"cubic_cell_side_angstrom": 10.741, "positions_angstrom": {"Al": [[1.635, 6.271, 10.592], [7.101, 3.9, 1.681], [4.058, 0.068, 7.74], [9.241, 2.147, 0.694], [1.864, 8.889, 8.575], [0.903, 0.868, 9.942], [6.298, 7.207, 3.543], [7.99, 4.935, 8.587], [9.271, 8.19, 7.689], [9.433, 9.657, 5.193], [10.578, 3.288, 2.907], [6.502, 2.432, 7.504], [3.395, 8.285, 3.205], [3.577, 10.575, 4.886], [2.215, 4.651, 4.11], [4.169, 5.477, 1.911], [8.334, 9.045, 2.45], [9.683, 5.044, 0.377], [8.383, 6.453, 5.76], [0.372, 3.79, 8.803], [9.464, 3.302, 6.289], [5.541, 10.632, 2.714], [6.271, 9.82, 5.563], [6.917, 6.49, 0.67], [3.888, 3.795, 6.388], [3.231, 2.782, 9.149]], "O": [[4.383, 1.549, 8.616], [5.056, 1.233, 1.742], [5.383, 9.802, 7.089], [5.501, 7.326, 10.674], [5.771, 5.042, 1.225], [10.374, 0.176, 4.436], [9.182, 8.48, 3.91], [10.232, 1.737, 6.846], [10.413, 7.189, 8.479], [5.294, 0.154, 4.488], [1.485, 2.36, 9.122], [8.202, 5.282, 1.29], [4.566, 6.82, 3.038], [0.659, 4.867, 3.231], [3.372, 8.858, 4.834], [5.01, 6.89, 8.061], [6.525, 3.913, 8.576], [1.815, 7.98, 10.135], [10.1, 6.65, 5.537], [4.665, 5.169, 5.611], [7.817, 7.642, 6.918], [3.42, 4.234, 2.862], [4.452, 9.328, 2.241], [5.998, 8.267, 4.852], [3.953, 3.112, 10.698], [8.583, 9.108, 9.067], [2.434, 3.489, 5.441], [5.658, 10.0, 10.208], [0.078, 4.13, 7.122], [2.604, 0.447, 3.621], [7.164, 1.2, 8.531], [9.762, 3.143, 4.526], [7.554, 2.624, 0.558], [7.531, 6.267, 9.679], [0.589, 10.088, 9.075], [2.28, 7.804, 7.306], [1.359, 5.118, 9.336], [9.924, 1.306, 10.08], [3.206, 6.009, 0.563], [7.293, 10.421, 2.738], [9.46, 4.303, 9.465], [5.23, 2.677, 6.301], [2.12, 6.265, 4.881], [0.018, 6.41, 0.668], [10.261, 3.583, 1.128], [7.776, 2.565, 6.185], [7.895, 10.469, 5.589], [7.031, 3.188, 3.258], [9.733, 9.384, 1.466], [1.783, 0.682, 0.69], [2.956, 0.49, 6.394], [1.754, 8.355, 2.577], [8.302, 4.949, 6.78], [9.587, 1.541, 2.293], [3.27, 9.832, 8.941], [7.35, 6.044, 4.378], [10.066, 9.412, 6.765], [7.224, 7.67, 2.054], [1.227, 2.292, 3.128], [3.527, 4.138, 8.066]], "Y": [[6.526, 4.14, 5.122], [10.293, 8.445, 10.385], [6.414, 8.409, 8.803], [0.679, 10.687, 2.503], [5.831, 1.398, 10.378], [9.131, 0.404, 8.096], [0.933, 6.149, 6.958], [8.264, 1.429, 4.05], [3.103, 2.162, 1.913], [4.099, 7.245, 6.126], [1.171, 1.62, 5.351], [0.298, 6.975, 3.543], [3.956, 8.869, 0.153], [4.869, 5.342, 9.492]]}}, "run_times": ["melt and quench on the learned potential PET-MAD-S 1.6 (with VASP's single points, to correct its pressure), 6 runs (100 atoms): 6,286 to 6,564 s each on 4 vCPUs (AMD EPYC).", "r²SCAN+rVV10 relaxation in VASP, 6 runs (100 atoms): 388 to 1,142 s each on 16 vCPUs (AMD EPYC).", "r²SCAN response to a field in VASP, 4 runs (100 atoms): 1,423 to 3,495 s each on 16 vCPUs (AMD EPYC).", "r²SCAN+rVV10 force constants in VASP, 4 runs (100 atoms): 542 to 680 s each on 16 vCPUs (AMD EPYC).", "r²SCAN+rVV10 elastic constants in VASP, 6 runs (100 atoms): 676 to 1,004 s each on 16 vCPUs (AMD EPYC, Intel Xeon).", "HSE06 levels in VASP, 4 runs (100 atoms): 128 to 285 s each on 16 vCPUs (AMD EPYC, Intel Xeon).", "r²SCAN optical spectrum in VASP, 4 runs (100 atoms): 682 to 704 s each on 16 vCPUs (AMD EPYC)."]}